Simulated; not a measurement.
{"formula": "AgIn5Se4S4", "space_group": "P-42m", "property": "electronic permittivity and Born charges", "method": {"name": "HSE06 perturbation theory, with the ions held, on the structure from r²SCAN+rVV10", "program": "dft", "known_error": "In our tests of HSE06 on 19 crystals without moments, the electronic permittivity was typically 2% from the measured one, and at worst 35% too low."}, "notes": ["The indices and the reflectance, at normal incidence, hold well below the gap and above the vibrations, and the polarisability is by Clausius and Mossotti's relation. A single permittivity is a mean over directions, and the single index and the reflectance follow from the mean electronic permittivity. The principal indices are listed lowest first, and the birefringence is their spread.", "Tensors have x along a and y in the plane of a and b, and a Born tensor is that of the atom at its site's listed position, with a row for each direction of the field. An element's sites are numbered in the structure's order.", "The structure's stability wasn't tested in HSE06.", "The remaining notes are on the crystal's structure and ground state.", "r²SCAN+rVV10 puts Cu's and Ag's filled d levels too high, so such a compound's gap is typically 0.6 to 1.1 eV too narrow, and can close."], "caution": "Some of these results are doubtful; see the notes after them.", "structure": {"cell": {"a": 5.71, "c": 11.484}, "sites": [["Ag", "1a", 0, 0, 0], ["In", "1b", 0.5, 0.5, 0.5], ["In", "4m", 0, 0.5, 0.2566], ["Se", "4n", 0.2755, 0.2755, 0.1227], ["S", "4n", 0.2338, 0.2338, 0.6081]], "relaxed_in": "r²SCAN+rVV10", "starting_structure": "a calculated one, made by putting other elements into a structure from the Materials Project or the Crystallography Open Database and relaxing it with the learned potential PET-OMat"}, "values": {"electronic_permittivity": 6.16, "refractive_index": 2.48, "principal_refractive_indices": [2.468, 2.49, 2.49], "birefringence": 0.022, "reflectance_below_the_gap": 0.181, "electronic_polarisability_Å3_per_formula_unit": 56.6, "electronic_permittivity_tensor": [[6.2, 0, 0], [0, 6.2, 0], [0, 0, 6.09]], "born_charges_e": [{"site": "Ag", "mean": 1.06, "tensor": [[1.0, 0, 0], [0, 1.0, 0], [0, 0, 1.19]]}, {"site": "In1", "mean": 2.88, "tensor": [[2.57, 0, 0], [0, 2.57, 0], [0, 0, 3.52]]}, {"site": "In2", "mean": 2.81, "tensor": [[3.23, 0.39, 0], [-0.52, 2.81, 0], [0, 0, 2.4]]}, {"site": "Se", "mean": -1.6, "tensor": [[-1.74, 0.77, -0.25], [0.77, -1.74, -0.25], [-0.06, -0.06, -1.33]]}, {"site": "S", "mean": -2.19, "tensor": [[-2.17, 0.51, 0.37], [0.51, -2.17, 0.37], [0.48, 0.48, -2.24]]}]}, "ground_state": {"method": "r²SCAN+rVV10", "program": "dft", "energy_above_hull_meV_per_atom": 37, "magnetic_order": "none"}, "notes_on_the_results": {"notes": ["Those differ slightly, which adds to the error of any difference between the runs, and can by itself fail a check.", "The field's k-mesh was a little too coarse. So HSE06's response is corrected by two thirds of the change that r²SCAN shows from that mesh to a converged one, since HSE06's electronic permittivity changed by about that share in our tests. Uncorrected, the mean electronic permittivity is 6.02.", "Where the gap without exact exchange is narrow or closed, as it is here, HSE06's electronic permittivity can be far off."]}, "run_times": {"this_property": ["HSE06 single point (14 atoms, 32 k-points): 85 s on 16 vCPUs (Intel Xeon).", "HSE06 DFPT permittivity and Born charges with their ground state (14 atoms, 32 k-points): 20 min on 32 vCPUs (Intel Xeon).", "r²SCAN DFPT permittivity and Born charges with their ground state (14 atoms, 32 k-points): 2.6 min on 16 vCPUs (Intel Xeon).", "r²SCAN DFPT permittivity and Born charges with their ground state (14 atoms, 64 k-points, 216-point k-mesh for the density and further k-points of its own for the field's response): 74 s on 16 vCPUs (AMD EPYC).", "Together these used 12 vCPU-hours."]}}